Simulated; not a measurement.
{"formula": "Bi4Ti3O12", "space_group": "C2/m", "property": "spin–orbit splittings at the band edges", "method": {"name": "r²SCAN with spin–orbit coupling", "program": "dft", "known_error": "In our tests on 11 semiconductors with no atom heavier than tellurium, r²SCAN's split-off energies were typically 5% under the measured ones (in Carrier and Wei, arXiv:cond-mat/0403409), while its gaps are usually too narrow, and its spin splittings have had only one test against measurement (Sakano et al., arXiv:1205.3005)."}, "notes": ["The bands, and so the gap, were made self-consistent with spin–orbit coupling, with no atom moved.", "The crystal has an inversion, which with time reversal keeps every level twofold, so no band's spins are split.", "Coordinates of k are in the reciprocal axes of the conventional cell.", "The remaining notes are on the crystal's structure and ground state.", "With spin–orbit coupling a gap in r²SCAN is usually too narrow, so it needn't be nearer the real one than the gap without."], "values": {"r²SCAN_gap_without_the_coupling_eV": 2.23, "r²SCAN_gap_with_the_coupling_eV": 1.91, "valence_top_at": "near k = (1, 0, −0.17)", "conduction_bottom_at": "zone-boundary point k = (0, 0, 0.5)", "valence_spin_splitting_meV": 0, "valence_spin_splitting_coefficient_α_eV_Å": 0, "conduction_spin_splitting_meV": 0, "conduction_spin_splitting_coefficient_α_eV_Å": 0}, "measured": ["Measured on Bi4Ti3O12 (phase not stated): band gap 3.1 eV."], "structure": {"cell": {"a": 5.486, "b": 5.403, "c": 16.711, "beta": 96.93}, "sites": [["Bi", "4i", 0.2517, 0, 0.5765], ["Bi", "4i", 0.3687, 0, 0.8666], ["Ti", "2a", 0, 0, 0], ["Ti", "4i", 0.116, 0, 0.257], ["O", "4e", 0.25, 0.25, 0], ["O", "4h", 0, 0.25, 0.5], ["O", "4i", 0.0231, 0, 0.1193], ["O", "4i", 0.1422, 0, 0.3635], ["O", "8j", 0.1713, 0.2401, 0.7665]], "relaxed_in": "r²SCAN", "starting_structure": "a calculated one from the Alexandria database"}, "ground_state": {"method": "r²SCAN", "program": "dft", "energy_above_hull_meV_per_atom": 30, "magnetic_order": "none"}, "notes_on_the_results": {"notes": ["Without the coupling, neither edge is a threefold level that lies clear of the other bands, so no split-off energy is given.", "The remaining notes are on the crystal's structure and ground state.", "The crystal lies 30 meV per atom above another structure of this formula, one from the Materials Project in space group Pc.", "Without spin–orbit coupling, a wide gap in r²SCAN of an oxide of Bi is typically within about 10% of the measured edge of absorption."]}, "run_times": {"this_property": ["r²SCAN+SOC single point with band energies (19 atoms, 48 k-points, with a search for the band edges over many further k-points): 14 s on 16 vCPUs (AMD EPYC)."]}}